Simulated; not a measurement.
{"what": "the O 1s, Mo 3d and Al 2p XPS lines at a defect", "defect": "interstitial O", "place": "1.1 Å from the electrode's outer plane at interface 2", "stack": "amorphous Al₂O₃ between Mo(110) electrodes with 6.2 more O per nm²", "series": ["XPS lines: Interstitial O, in a stack of amorphous Al₂O₃ between Mo(110) electrodes with 6.2 more O per nm², by its depth", "XPS lines: Interstitial O at the interface, for amorphous Al₂O₃ between electrodes, by the electrode"], "model": "The clean cell has 259 atoms and an area of 112 Å², with sides of 10.3 and 10.9 Å. It repeats the electrode and the oxide with no vacuum, so it's a shorted capacitor with two interfaces, whose outer planes of metal are 19.3 Å apart. The electrode is 5 atomic planes of bcc Mo(110). It has r²SCAN's lattice. The oxide has 7 O atoms beyond its formula for each interface. So thin a glass lies partly in layers along the electrodes. The learned potential PET-MAD melted the oxide and cooled it over 19 ps to its bulk's density, with springs that kept the electrode whole and the layers from mixing. r²SCAN took one of 3 such stacks, in which less space charge was frozen than in the lowest, tried 14 local disturbances on it (none of the last round lowered it by over 0.06 eV), and relaxed its atoms and period. It is one model, and a real interface has many structures. A barrier comes from a straight line through the oxide's inner potentials, extended towards the metal, though in a glass they can bend. ", "method": "XPS binding energies by ΔSCF in VASP 6.6.1, with plane waves to 420 eV and PAW potentials, in the meta-GGA r²SCAN, the meta-GGA LAK and the GGA PBEsol, each self-consistent. A binding energy is the total energy with one core electron taken from one atom, less the ground state's, with the atoms held. The valence electrons relax about the hole. The hole is spherical and has no spin, and the other core electrons are frozen, so there are no multiplets, spin–orbit splittings, satellites or widths. The structures were relaxed beforehand in our DFT code's r²SCAN. The runs have the one k-point (¼, ¼, 0), 0.2 eV of Gaussian smearing and no spin. The electron goes to the Fermi level, so the cell stays neutral. The hole's periodic images are removed by this study's own model of a Gaussian charge between grounded plates, with the oxide's calculated optical permittivity. The metal's electrons screen the hole, partly on its own atom, whose gain is counted in the bands within about 1 eV of the Fermi level. Holes are made only in the metal and within about 5.5 Å of it, since in so small a cell a further one and its images can pull the oxide's conduction band down to the Fermi level. The defect has the lowest form that a search found near its site, from starts that were built by rule or proposed by learned potentials. It's named as it was built, and its bonds show what it became. Only a few of the added and near atoms have a hole. Most near ones were picked for a bond to an added atom or for the largest change of their potential in our DFT code, so they aren't typical. The Fermi level sets its charge. Its own images are removed by that model too, with the static permittivity and a charge that is fitted to the far atoms' levels. The PAW files are Al_GW, Mo_sv and O. Where mixing didn't settle, a run went on by direct minimisation, and any error from FEXCP is that first try's.", "known_errors": "Against measurements, this study's HSE06 values (r²SCAN's at metals) were off on average by 0.32 eV (28.4%) in 55 shifts of atoms at interfaces or defects (with the right sign in 50 of the 51 of 0.3 eV or more), 0.33 eV (12.1%) in 16 shifts between layers (with the right sign in 16 of the 16 of 0.3 eV or more) and 0.42 eV (42% of a typical shift of 1 eV) in 38 lines counted from another element's or from a metal's Fermi level. Our marks are 25% with nine right signs in ten for each of the first two groups, and 0.5 eV for the third. By those, the first misses. Without GeO₂'s values, whose miss led us to change Ge's PAW file, the first group was 0.29 eV (26.6%) off, and the first misses. 49 more measured values have no calculated one. A measured peak's assignment to a bonding is itself often inferred, and some were measured on another shell, as Ga's and Ge's 3d. Of the shifts in the first two groups, O's 12 were 0.50 eV (32.1%) off. As a test of the frozen core, HSE06's shifts between gas molecules were set against all-electron ΔSCF in PySCF: O 1s was, on average over 15 shifts, 0.02 eV (1%) off; Mo 3d was, in one shift, 0.33 eV (7%) too large; Al 2p was, on average over 2 shifts, 0.15 eV (12%) off. The oxide's binding energies include this model's interface dipole, and are probably too high: against 18 measurements, such stacks' barriers for electrons in our DFT code's HSE06 were 0.8 eV off on average (25%) with oxidised interfaces and 1.3 eV (42%) with stoichiometric ones, mostly too low. In r²SCAN, in two stacks on Ru, a 4 × 4 mesh of k-points lowered the metal's line by 0.12 to 0.13 eV, which can be most of a metal atom's shift, and six of the oxide's by up to 0.06 eV (6% of a shift of 1 eV). In four stacks, twice the area moved eight of the oxide's lines by −0.07 to +0.12 eV. It raised most those whose hole draws part of an electron into the oxide, as happens where the barrier is low. ", "conventions": "A shift is positive where the binding energy is higher, and counts from a layer's mean line in the clean stack: O 1s and Al 2p from that of the amorphous Al₂O₃ and Mo 3d from that of the electrode. A mean line is that of the layer's regular inner atoms, with their mean initial state and the mean screening of up to three of them. In the oxide they are those 3 to 5.5 Å from the metal, which screens them more than it would a thick film, and so unevenly that this zero is uncertain by a few tenths of an eV. A shift's initial-state part is that of the core's Kohn–Sham level in the ground state, and its final-state part is the rest, which comes from how the hole is screened. Each binding energy is calculated as a difference from the same line in a gas, and put on an absolute scale by the measured O 1s at 539.9 eV in H₂O (as given in Huang, J. Chem. Theory Comput., 20, 7990, 2024), Mo 3d₅/₂ at 233.9 eV in Mo(C₅H₅)₂H₂ (as given in Wiebelhaus, Inorg. Chem.) and Al 2p at 79.33 eV in Al(C₅H₇O₂)₃ (as given in Schaaf, Lawrence Berkeley Laboratory preprint LBL-4176, 1975, on an old scale that is probably about 0.2 eV low). A shift uses no measured value. Bader charges are our DFT code's, in r²SCAN, without the hole. Atoms keep their numbers in the clean stack. A depth counts from the plane that divides two layers, which an interface's own atoms can lie on either side of. Added atoms follow the last. A change is an atom's binding energy with the defect, less its own in the clean stack. Places in Å count from the defect's centre, with z across the layers.", "mean_lines_of_the_clean_stack": [{"line": "Mo 3d", "layer": "electrode", "inner_atoms": 16, "of_which_a_hole_counts_in_the_mean": 1, "shift_eV": "the zero", "Mo 3d₅/₂ binding energy from the Fermi level, eV": {"r²SCAN": 228.07, "LAK": 228.12, "PBEsol": 228.13}, "standard_deviation_of_their_initial_state_shifts_in_PBEsol_eV": 0.01}, {"line": "Al 2p", "layer": "amorphous Al₂O₃", "inner_atoms": 22, "of_which_a_hole_counts_in_the_mean": 3, "shift_eV": "the zero", "Al 2p binding energy from the Fermi level, eV": {"r²SCAN": 75.41, "LAK": 75.43, "PBEsol": 75.36}, "standard_deviation_of_their_initial_state_shifts_in_PBEsol_eV": 0.25, "part of the line that is screening by the other layers, in the continuum model, eV": -0.49}, {"line": "O 1s", "layer": "amorphous Al₂O₃", "inner_atoms": 34, "of_which_a_hole_counts_in_the_mean": 3, "shift_eV": "the zero", "O 1s binding energy from the Fermi level, eV": {"r²SCAN": 531.95, "LAK": 531.96, "PBEsol": 531.96}, "standard_deviation_of_their_initial_state_shifts_in_PBEsol_eV": 0.45, "part of the line that is screening by the other layers, in the continuum model, eV": -0.55}], "the_same_atoms_in_the_clean_stack": [{"atom": "Mo13", "place": "in the electrode's outer plane at interface 2", "bonds_angstrom": {"O153": 2.006, "Mo9": 2.617, "Mo12": 2.651, "Mo28": 2.652, "Mo14": 2.687, "Mo2": 2.698, "Mo31": 2.763, "Mo29": 3.078, "Mo18": 3.111, "Mo8": 3.238, "Mo3": 3.25}, "bader_charge": 0.33, "Mo 3d shift, eV": {"r²SCAN": 0.11, "LAK": 0.11, "PBEsol": 0.09}, "parts_of_PBEsol's_shift_eV": {"initial_state": 0.14, "final_state": -0.05}, "Mo 3d₅/₂ binding energy from the Fermi level, eV": {"r²SCAN": 228.18, "LAK": 228.22, "PBEsol": 228.21}}, {"atom": "Al178", "place": "3.0 Å into the amorphous Al₂O₃ from the electrode's outer plane at interface 2", "bonds_angstrom": {"O257": 1.834, "O231": 1.861, "O259": 1.866, "O213": 1.875, "O258": 1.921}, "bader_charge": 2.58, "Al 2p shift, eV": {"r²SCAN": -0.22, "LAK": -0.21, "PBEsol": -0.23}, "parts_of_PBEsol's_shift_eV": {"initial_state": 0.14, "final_state": -0.37}, "Al 2p binding energy from the Fermi level, eV": {"r²SCAN": 75.19, "LAK": 75.22, "PBEsol": 75.14}, "its_gain_of_electrons_with_the_hole_in_r²SCAN": 0.03}, {"atom": "O231", "place": "1.7 Å into the amorphous Al₂O₃ from the electrode's outer plane at interface 2", "bonds_angstrom": {"Al178": 1.861, "Al157": 1.912, "Mo6": 2.104, "Mo3": 2.372}, "bader_charge": -1.53, "O 1s shift, eV": {"r²SCAN": -1.21, "LAK": -1.3, "PBEsol": -1.02}, "parts_of_PBEsol's_shift_eV": {"initial_state": 0.25, "final_state": -1.27}, "O 1s binding energy from the Fermi level, eV": {"r²SCAN": 530.74, "LAK": 530.66, "PBEsol": 530.93}, "its_gain_of_electrons_with_the_hole_in_r²SCAN": -0.01}], "with_the_defect": [{"place": "1.1 Å outside the electrode's outer plane at interface 2", "new_bonds_angstrom": {"Mo2–O260": 2.12, "Mo3–O260": 2.08, "Mo13–O260": 2.19, "Al103–O259": 1.89, "Al178–O260": 1.86}, "broken_bonds_angstrom": {"Al178–O259": 3.13}, "atoms_with_a_hole": [{"atom": "O260", "which": "added", "place": "1.1 Å outside the electrode's outer plane at interface 2", "bonds_angstrom": {"Al178": 1.861, "Mo3": 2.08, "Mo2": 2.115, "Mo13": 2.195}, "bader_charge": -1.34, "O 1s shift, eV": {"r²SCAN": -1.27, "LAK": -1.43, "PBEsol": -1.0}, "parts_of_PBEsol's_shift_eV": {"initial_state": 0.57, "final_state": -1.57}, "O 1s binding energy from the Fermi level, eV": {"r²SCAN": 530.68, "LAK": 530.53, "PBEsol": 530.96}}, {"atom": "Mo13", "which": "bonded to the added O", "place": "in the electrode's outer plane at interface 2", "bonds_angstrom": {"O153": 2.015, "O260": 2.195, "Mo9": 2.553, "Mo28": 2.694, "Mo14": 2.818, "Mo31": 2.862, "Mo29": 3.134, "Mo8": 3.141, "Mo18": 3.156}, "bader_charge": 0.58, "Mo 3d shift, eV": {"r²SCAN": 0.27, "LAK": 0.27, "PBEsol": 0.24}, "parts_of_PBEsol's_shift_eV": {"initial_state": 0.33, "final_state": -0.09}, "Mo 3d₅/₂ binding energy from the Fermi level, eV": {"r²SCAN": 228.34, "LAK": 228.38, "PBEsol": 228.37}, "change_eV": {"r²SCAN": 0.16, "LAK": 0.16, "PBEsol": 0.16}, "parts_of_PBEsol's_change_eV": {"initial_state": 0.19, "final_state": -0.03}}, {"atom": "Al178", "which": "bonded to the added O", "place": "2.6 Å into the amorphous Al₂O₃ from the electrode's outer plane at interface 2", "bonds_angstrom": {"O231": 1.815, "O260": 1.861, "O213": 1.869, "O258": 1.93, "O257": 1.937}, "bader_charge": 2.58, "Al 2p shift, eV": {"r²SCAN": -0.25, "LAK": -0.28, "PBEsol": -0.23}, "parts_of_PBEsol's_shift_eV": {"initial_state": 0.22, "final_state": -0.45}, "Al 2p binding energy from the Fermi level, eV": {"r²SCAN": 75.15, "LAK": 75.16, "PBEsol": 75.14}, "its_gain_of_electrons_with_the_hole_in_r²SCAN": 0.02, "change_eV": {"r²SCAN": -0.03, "LAK": -0.07, "PBEsol": 0.0}, "parts_of_PBEsol's_change_eV": {"initial_state": 0.09, "final_state": -0.09}}, {"atom": "O231", "which": "2.7 Å from the defect's centre", "place": "1.9 Å into the amorphous Al₂O₃ from the electrode's outer plane at interface 2", "bonds_angstrom": {"Al178": 1.815, "Al157": 1.837, "Mo6": 2.16}, "bond_angles_degrees": [97, 128, 135], "bader_charge": -1.55, "O 1s shift, eV": {"r²SCAN": -1.51, "LAK": -1.58, "PBEsol": -1.33}, "parts_of_PBEsol's_shift_eV": {"initial_state": -0.22, "final_state": -1.11}, "O 1s binding energy from the Fermi level, eV": {"r²SCAN": 530.44, "LAK": 530.38, "PBEsol": 530.63}, "its_gain_of_electrons_with_the_hole_in_r²SCAN": -0.01, "change_eV": {"r²SCAN": -0.3, "LAK": -0.28, "PBEsol": -0.31}, "parts_of_PBEsol's_change_eV": {"initial_state": -0.48, "final_state": 0.17}}], "near_atoms_angstrom": {"O260": [0.0, 0.0, 0.0], "Al178": [-1.05, -0.55, -1.43], "Mo3": [-1.52, -0.59, 1.29], "Mo2": [1.15, -1.23, 1.28], "Mo13": [1.06, 1.57, 1.11], "O257": [-2.48, 0.18, -0.34], "O153": [2.16, 1.35, -0.56], "O258": [0.54, -0.92, -2.45], "O231": [-1.24, -2.24, -0.79], "Mo14": [-1.67, 2.24, 1.19], "O94": [1.97, -2.31, -0.31], "O213": [-1.5, 0.35, -3.0], "Mo31": [-0.27, 0.46, 3.4], "Al135": [1.46, -2.39, -2.05], "Mo6": [-1.34, -3.12, 1.18], "Al112": [2.13, 2.08, -2.15], "Al176": [0.17, 0.29, -3.69]}, "PBEsol's initial-state changes of the near atoms' lines, with no hole, eV": {"Al178 2p": 0.09, "Mo3 3d": 0.06, "Mo2 3d": 0.14, "Mo13 3d": 0.19, "O257 1s": 0.1, "O153 1s": -0.09, "O258 1s": -0.24, "O231 1s": -0.48, "Mo14 3d": 0.13, "O94 1s": -0.11, "O213 1s": 0.2, "Mo31 3d": 0.0, "Al135 2p": -0.19, "Mo6 3d": 0.02, "Al112 2p": -0.08, "Al176 2p": -0.04}}], "agreement_of_the_functionals_on_the_changes": {"margin": 0.1, "all methods": {"on_each_atom's_sign": {"agree": 2, "disagree": 0, "too_close_to_tell": 1}, "on_each_pair's_order": {"agree": 3, "disagree": 0}}, "LAK against r²SCAN": {"on_each_atom's_sign": {"agree": 2, "disagree": 0, "too_close_to_tell": 1}, "on_each_pair's_order": {"agree": 3, "disagree": 0}, "mean_difference": -0.00667, "mean_absolute_difference_as_percent_of_the_mean_size": 12.2, "mean_absolute_difference_in_changes_between_atoms_as_percent_of_their_mean_size": 13.0}, "PBEsol against r²SCAN": {"on_each_atom's_sign": {"agree": 2, "disagree": 0, "too_close_to_tell": 1}, "on_each_pair's_order": {"agree": 3, "disagree": 0}, "mean_difference": 0.00667, "mean_absolute_difference_as_percent_of_the_mean_size": 8.2, "mean_absolute_difference_in_changes_between_atoms_as_percent_of_their_mean_size": 8.7}}, "median minutes for one hole on 32 CPUs, with each functional starting from the last one's orbitals": {"PBEsol": 7.4, "r²SCAN": 5.1, "LAK": 4.6}, "run_times": ["single points of the ground state in VASP, in PBEsol, then r²SCAN, then LAK, 2 runs (259 to 260 atoms): 910 to 1,355 s each on 32 vCPUs (AMD EPYC).", "single points with a core hole in VASP, in PBEsol, then r²SCAN, then LAK, 14 runs (259 to 260 atoms): 778 to 1,702 s each on 32 vCPUs (AMD EPYC, Intel Xeon)."]}